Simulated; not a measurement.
{"formula": "YSc3Se6", "space_group": "P2_1/m", "property": "point defect", "of": {"defect": "Mg on Sc's site", "site": ["Sc", "2e", 0.1662, 0.25, 0.5957]}, "method": {"name": "r²SCAN supercell at one k-point, searched from several starting structures in PBEsol, corrected for its size, and set against HSE06's band edges", "program": "VASP 6.6.1, with our DFT code for the band edges and the permittivity, and pydefect 0.10.1 for the correction", "known_error": "Twenty-four acceptors' levels were 0.26 eV from measured ones on average, and mostly too deep; formation energies were 0.5 eV off for Schottky and Frenkel pairs, nearly all in halides, and a like calculation of neutral oxygen vacancies was 0.8 eV off."}, "notes": ["Only the nearest neighbours are listed, so longer bonds may be left out."], "caution": "Some of these results are doubtful; see the notes after them.", "structure": {"cell": {"a": 11.561, "b": 3.909, "c": 11.381, "beta": 112.37}, "sites": [["Y", "2e", 0.0491, 0.25, 0.2056], ["Sc", "2e", 0.1662, 0.25, 0.5957], ["Sc", "2e", 0.437, 0.25, 0.338], ["Sc", "2e", 0.7058, 0.25, 0.9802], ["Se", "2e", 0.1064, 0.25, 0.9684], ["Se", "2e", 0.3923, 0.25, 0.5616], ["Se", "2e", 0.4534, 0.25, 0.113], ["Se", "2e", 0.7418, 0.25, 0.757], ["Se", "2e", 0.7911, 0.25, 0.2385], ["Se", "2e", 0.9264, 0.25, 0.5878]], "relaxed_in": "r²SCAN", "starting_structure": "a calculated one from the Alexandria database"}, "values": {"host_band_gap_eV": 1.17, "stable_charges": [0, -1], "transition_levels": [{"charges": "0/-1", "above_valence_band_eV": 0.03, "below_conduction_band_eV": 1.14, "kind": "shallow acceptor"}], "formation_energy_with_fermi_level_at_valence_band_top_eV": {"0": 0.48, "-1": 0.5}, "formation_energy_with_fermi_level_in_mid_gap_eV": -0.08, "growth_for_these_energies": {"favours_the_defect": "most", "chemical_potentials_from_elements_at_0_K_eV": {"Mg": -2.99, "Sc": -4.92}, "in_equilibrium_with": ["the phases into which the crystal would decompose, in its place", "elemental Se", "solid Sc₂Se₃ from the Materials Project", "solid MgSc₂Se₄ from the Materials Project"]}}, "ground_state": {"method": "r²SCAN", "program": "our DFT code", "energy_above_hull_meV_per_atom": 38, "magnetic_order": "none"}, "notes_on_the_results": {"notes": ["Charges from +1 to −1 were calculated, in a supercell of 60 atoms whose images lie 11.4 Å apart. There, at one mean-value k-point, away from Γ, VASP relaxed ten defect structures with PBEsol, and then, with r²SCAN, the best at each charge that the defect held. A relaxation stops, often at its first step in the second functional, once it is predicted to gain under 4 meV more in the first or 8 meV in the second, and that gain is counted. One that runs out of steps may have up to 50 meV left. The size correction (after Kumagai and Oba) uses a static permittivity of 18 to 22 by axis. Of three sites it is on the one that is lowest at a charge of −1, by 0.21 and 0.38 eV in PBEsol. Its other charges were started only there, and on another site its levels may differ.", "Aligned by the mean electrostatic potential, HSE06's valence-band top lies 0.21 eV below r²SCAN's, and its conduction-band bottom 0.18 eV above r²SCAN's, whose gap is 0.78 eV with the supercell's settings. Unless it is said below, a deep level stays put while those edges move, so its depth changes by that edge's shift.", "The level (0/−1) is shallow: no deeper state of its hole was found by a search that began in PBEsol, and a hydrogen-like model with a calculated band mass of 0.72 free-electron masses binds it by roughly 0.025 eV.", "At a charge of −1, it has 6 Se at 2.63 to 2.82 Å, where Sc had 6 Se at 2.63 to 2.78 Å.", "These energies put the crystal 38 meV per atom above its competing phases of other formulas, so it is taken as level with them, which narrows the chemical potentials' range or fixes them.", "With the Fermi level less than 0.67 eV below the conduction-band bottom its energy is below zero, so it would form until it had pushed the Fermi level back.", "The remaining notes are on the crystal's structure and ground state.", "At its size, the gap in r²SCAN is typically 20 to 40% too narrow, by our tests, and can be under half the real one."]}, "run_times": {"this_property": ["Our DFT code, r²SCAN single point (20 atoms, 24 k-points): 44 s on 4 vCPUs (Intel Xeon).", "Our DFT code, HSE06 single point (20 atoms, 48 k-points): 3.9 min on 32 vCPUs (Intel Xeon).", "Our DFT code, r²SCAN single point with band energies (20 atoms, 48 k-points, bands at 4 k-points): 11 s on 16 vCPUs (AMD EPYC).", "Our DFT code, r²SCAN DFPT Γ-point phonons, permittivity and Born charges with their ground state (20 atoms, 90 k-points, further k-points of its own for the field's response): 5.5 min on 16 vCPUs (AMD EPYC).", "pydefect, finite-size charge corrections, 9 runs: 2 s each on 4 vCPUs (Intel Xeon), summing to 18 s.", "Its runs, timed or not, include those on the perfect crystal, and any on an element, but not those behind its hull of competing phases."]}}